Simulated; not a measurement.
{"formula": "Hf3Si2", "space_group": "P4/mbm", "property": "pair of antisites", "of": {"defect": "Hf and Si on each other's sites", "charge": 0}, "method": {"name": "r²SCAN supercell, relaxed in a fixed cell", "program": "dft", "known_error": "It wasn't checked against measurement; in seven tests a larger cell changed it by up to 0.34 eV, and may change it by more where the two atoms aren't neighbours or leave their sites."}, "notes": ["Two nearby atoms of unlike elements, from among Hf and Si, were exchanged in a supercell of 60 atoms that repeats every 9.9 Å, and all atoms were relaxed in the fixed cell.", "An element's sites are numbered in the order in which the structure lists them.", "The values leave out spin–orbit coupling."], "values": {"energy_to_exchange_two_nearby_atoms_eV": 5.2}, "structure": {"cell": {"a": 7.001, "c": 3.658}, "sites": [["Hf", "2a", 0, 0, 0], ["Hf", "4h", 0.1732, 0.6732, 0.5], ["Si", "4g", 0.3764, 0.8764, 0]], "relaxed_in": "r²SCAN", "starting_structure": "a calculated one from the Materials Project"}, "ground_state": {"method": "r²SCAN", "program": "dft", "energy_above_hull_meV_per_atom": 0, "magnetic_order": "none"}, "notes_on_the_results": {"notes": ["The cheapest pair is Hf2–Si (2.79 Å), whose exchange takes 5.20 eV.", "The mean distance to the atoms that were nearest to each site goes from 2.77 to 2.99 Å with Si on Hf2's site (5 Si and 1 Hf, which end at 2.27 to 3.77 Å) and from 2.63 to 2.99 Å with Hf on Si's site (2 Hf and 1 Si, which end at 2.50 to 3.59 Å). The distances that shorten by 0.4 Å or more, to under 3.6 Å, are 3 Hf–Si from 3.66 to 2.83 Å, 2 Si–Si from 2.72 to 2.29 Å and 1 Hf–Si from 4.40 to 3.48 Å. Besides, 1 Si and 1 Hf move by 1.0 to 1.1 Å.", "A learned potential (PET-OMat) gave DFT its first guesses, and found no other low minimum by pushing the atoms around this pair, leaving aside any in which it goes back. Also relaxed: Hf1–Si (2.77 Å) from a pushed guess, 0.20 eV higher; Hf1–Si (2.77 Å) from its first guess, 0.35 eV higher; Hf2–Si (2.72 Å), 0.45 eV higher."]}, "run_times": {"this_property": ["The learned potential PET-OMat, relaxations of a supercell with an antisite pair (60 atoms, 3 defect positions): 41 s on 16 vCPUs (AMD EPYC).", "r²SCAN relaxation in a fixed cell, 5 runs (60 atoms, 3×3×3 k-mesh): from 2.1 min (5 steps) to 4.7 min (8 steps) on 16 vCPUs, summing to 16 min.", "r²SCAN single point, 2 runs (10 atoms): 12 s (162 k-points) and 33 s (768 k-points) on 4 vCPUs (AMD EPYC).", "r²SCAN single point (60 atoms, 128 k-points): 5.9 min on 16 vCPUs (AMD EPYC).", "Together these used 5.9 vCPU-hours.", "Its runs, timed or not, include those on the perfect crystal."]}}